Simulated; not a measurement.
{"material": "amorphous Ge₂₀Ag₁₉Te₆₁", "nominal_atomic_percent": {"Ag": 19.0, "Ge": 20.0, "Te": 61.0}, "how_its_cells_were_made": "The learned potential PET-MAD-S 1.6 cooled 6 melts of about 100 atoms (starting temperature 900 to 1000 K) at 7.1 to 8 K/ps, under 1 GPa and with its pressure corrected to DFT's, to 45% of their starting temperature, and then to 300 K in a few ps. VASP, in r²SCAN+rVV10 without spin, then relaxed each glass's atoms and volume at 0 K. The melts were cooled under a load, which was chosen to bring six trial glasses near their measured densities. So fast a quench leaves more disorder than a real glass has, and the composition may really crystallise or unmix.", "cell": "Number 1 of 6. One cell's values scatter about the glass's.", "atoms_in_the_cell": {"Ag": 18, "Ge": 20, "Te": 60}, "structure": {"method": "A learned potential's quench, last relaxed in r²SCAN+rVV10 by our DFT code.", "cubic_cell_side_angstrom": 14.311, "positions_angstrom": {"Ag": [[13.51, 3.94, 3.77], [13.32, 10.14, 10.22], [0.38, 2.6, 1.53], [12.19, 5.26, 12.32], [11.51, 13.65, 11.25], [8.08, 10.66, 8.88], [3.86, 11.13, 6.88], [10.36, 5.92, 6.13], [2.32, 0.42, 11.72], [4.07, 7.98, 3.73], [10.79, 13.38, 3.85], [10.18, 4.34, 8.57], [7.03, 1.43, 6.61], [4.84, 7.06, 6.39], [4.86, 1.73, 1.8], [8.22, 11.87, 6.12], [0.11, 4.74, 13.85], [3.0, 6.18, 12.32]], "Ge": [[10.19, 0.13, 7.83], [6.7, 5.22, 2.97], [10.74, 9.72, 3.23], [13.74, 10.92, 5.22], [1.59, 3.58, 10.37], [12.0, 8.72, 8.63], [12.15, 6.77, 1.86], [9.46, 7.16, 10.04], [8.45, 13.12, 2.31], [9.77, 5.17, 13.07], [2.08, 10.26, 12.57], [5.39, 13.5, 4.3], [4.36, 9.17, 10.03], [6.69, 9.99, 2.17], [1.58, 0.06, 9.23], [1.52, 7.62, 0.65], [1.56, 8.48, 6.87], [8.99, 3.35, 0.31], [6.87, 9.08, 12.78], [8.78, 0.05, 0.13]], "Te": [[11.95, 12.73, 1.45], [3.71, 13.27, 2.32], [13.82, 2.95, 11.81], [4.5, 8.62, 0.99], [10.92, 1.57, 0.13], [1.58, 2.46, 7.97], [13.28, 10.29, 2.48], [2.73, 2.15, 14.3], [10.17, 7.17, 3.5], [11.94, 6.24, 9.74], [8.86, 13.33, 11.98], [1.23, 13.91, 3.99], [13.27, 8.33, 6.3], [4.29, 0.72, 6.11], [6.09, 11.01, 4.72], [8.62, 1.75, 11.04], [2.31, 10.02, 4.87], [3.93, 2.78, 11.48], [1.82, 9.7, 9.29], [13.95, 14.08, 12.45], [3.58, 12.5, 12.69], [1.58, 6.15, 9.97], [9.48, 10.64, 1.16], [7.79, 13.46, 8.26], [13.86, 11.21, 12.64], [9.53, 8.28, 7.61], [5.43, 7.16, 11.33], [13.09, 2.02, 6.82], [14.06, 7.54, 12.88], [11.04, 1.9, 9.6], [7.18, 0.98, 3.67], [4.85, 3.62, 3.92], [10.58, 1.22, 5.49], [5.74, 9.3, 7.87], [6.19, 12.36, 0.9], [2.65, 5.5, 3.87], [2.7, 5.04, 0.48], [6.05, 5.71, 0.46], [11.67, 8.4, 14.12], [8.27, 3.97, 6.58], [2.14, 10.24, 1.0], [6.26, 5.26, 8.01], [10.72, 11.07, 5.42], [0.09, 7.47, 2.99], [6.85, 1.87, 14.06], [11.72, 12.4, 8.68], [5.47, 11.39, 10.97], [9.01, 3.95, 2.92], [6.78, 7.39, 4.42], [2.36, 5.96, 6.85], [5.28, 2.81, 8.87], [12.91, 4.79, 6.27], [8.44, 7.16, 14.3], [0.19, 14.05, 1.23], [9.11, 9.58, 11.25], [1.53, 2.39, 4.11], [8.15, 4.96, 10.99], [14.23, 12.97, 7.55], [12.32, 4.27, 1.34], [4.04, 13.42, 8.35]]}}, "density": {"method": "The volume that VASP's r²SCAN+rVV10 gave after the learned potential's quench.", "known_error": "It was about 4% under the measured density in 32 chalcogenide glasses and films.", "g_per_cm3": 6.26}, "thermal_conductivity": {"method": "Calculated by the harmonic theory of Allen and Feldman, in r²SCAN+rVV10 without spin, by our plane-wave PAW DFT code. That relaxed the cell's atoms again at its volume, to 0.003 eV/Å, and found its force constants by perturbation theory, at 420 eV and Γ. They were interpolated to 4×4×4 wavevectors. The long-ranged forces of the Born charges are left out in this cell, where the filled and empty levels at that k-point, which may be a defect's, lie within 0.5 eV, and the levels there are smeared by 0.05 eV. A mode's diffusivity sums its couplings to the others by the heat flux, and we gave that sum's delta function a Gaussian's standard deviation of 0.31 meV, which is four spacings of the lower half of the modes. The modes have Bose–Einstein statistics, and the structure is frozen at every temperature. Anharmonicity, the long free paths of sound waves, any electrons' heat and a film's interfaces are left out.", "known_error": "It usually reads low, and it failed its check on changes. For about 35 chalcogenide glasses and films at room temperature, it gave a median of about 0.75 of the measured value, and 0.6 to 1.15 for eight in ten. Most bulk selenides read about 0.7, as did Ge₂Sb₂Te₅, the best-measured film, while one laboratory's films and two Te-rich glasses mostly read high. It followed the changes among bulk Ge–Ga–Se glasses, but among like tellurides it did worse than assuming none. Other temperatures are unchecked, and many such glasses soften or crystallise below 600 K.", "at_300_k_w_per_m_k": 0.162, "along_x_y_and_z_at_300_k_w_per_m_k": [0.162, 0.163, 0.16], "by_temperature_w_per_m_k": {"100 K": 0.152, "150 K": 0.158, "200 K": 0.16, "250 K": 0.161, "300 K": 0.162, "400 K": 0.163, "500 K": 0.163, "600 K": 0.163}}, "run_times": ["r²SCAN+rVV10 relaxation, perturbation theory and Allen–Feldman sums in our DFT code (98 atoms): 4,543 s on 16 vCPUs (AMD EPYC)."]}